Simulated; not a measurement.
{"material": "amorphous SiO₂/largely crystalline HfO₂ with an oxide layer of 50% Be and 50% Ho, at 10.9×10¹⁴ cations/cm²", "family": "thinner and thicker dipole layers between amorphous silica and largely crystalline hafnia", "design": {"dopant": "Ho", "codopant": "Be", "share": 50, "cations": 12}, "added_cations_1e14_per_cm2": {"Be": 5.44, "Ho": 5.44}, "method": "Learned potentials made this structure. NEP89 quenched the two films, and PET-MAD relaxed them, and then, with every mass set to 25 u, melted the middle of the stack at 5000 K, held it at 3200 K for 4.5 ps, cooled it to 1400 K in 9 ps and then to 100 K, and relaxed it. r²SCAN in our DFT code at 500 eV (PAW, Γ point, dipole correction) then relaxed it for up to 12 steps, towards 0.12 eV/Å. Atoms tagged 0 stayed where the potentials put them, and those tagged 2 moved as one body. The undoped stacks' and crystalline oxides' values were calculated beforehand in our DFT code, with the same PAW files. A threshold shift is the vacuum step of a blank, which is the same stack with a layer of HfO₂, less this stack's. The learned potential is poor for open 4f shells, so it melted Y in place of Ho, and only the DFT relaxation tells the two apart. There Ho is trivalent, with its 4f electrons held in the core, so their levels are left out of the gap. The blank's layer has as many cations as this one. What HSE06 adds to the blank is taken from a blank with eight. No cell was tested for whether bonds still join the silica to the hafnia.", "check_against_measurements": "At this dose the method failed its check. With La, Al and Y, mean shifts from the blank were 0.37 V off, where predicting no shift gives 0.29, though the three came out in the measured order. From the stack with no layer, which wasn't the check's zero, they were 0.20 V off. The measured values were interpolated or scaled from other doses, and the other elements and quantities are unchecked at this one. No measured shift was compared for Be. No measured shift was compared for Ho.", "limits": "There is no silicon channel, gate metal or fixed charge, and the layer was put at the interface by hand. The potentials have no explicit long-range electrostatics. PET-MAD's energies favour large dipoles more than r²SCAN's do, so it probably exaggerates differences between layers. The slab's free faces can set its gap. The melt's height is fixed by an assumed volume for each oxide, which the added thickness mostly repeats.", "note": "This is one small glass. Its step scatters from glass to glass by 0.6 to 1.2 V, depending on the layer, so only the mean of many is a prediction. A state's shares are as our DFT code divides it among the atoms, and another division would give other shares.", "caution": "Some of these results are doubtful; see the notes after them.", "zero_of_the_shifts": "The blank only adds HfO₂ to HfO₂, which should shift nothing, yet its vacuum step lies 0.41 ± 0.05 V from that of the stack with no layer, for an unknown cause. So the zero of these shifts is unsure by about that much, and those from the blank were mostly more negative than the measured ones. This layer's mean shift is negative from the blank and positive from the stack with no layer, so the calculation doesn't show which way it moves a threshold.", "threshold_shift_of_all_cells_V": {"mean": -0.375, "standard_error": 0.075, "cells": 128, "mean_from_the_stack_with_no_layer": 0.035}, "r2SCAN": {"vacuum_step_hafnia_less_silica_eV": -0.37, "slab_gap_eV": 4.405, "highest_filled_state_shares": {"Si": 0.0, "O": 0.94, "Hf": 0.03, "Ho": 0.01, "Be": 0.02}, "lowest_empty_state_shares": {"Si": 0.02, "O": 0.41, "Hf": 0.56, "Ho": 0.01, "Be": 0.0}, "threshold_shift_V": -1.353, "largest_force_left_eV_per_angstrom": 1.256, "dopants": {"Be": {"effective_coordination_number": 3.24, "oxygen_bond_angstrom": 1.579, "share_of_its_oxygens_on_Si": 0.0, "share_of_its_oxygens_on_Hf": 1.0}, "Ho": {"effective_coordination_number": 5.57, "oxygen_bond_angstrom": 2.259, "share_of_its_oxygens_on_Si": 0.42, "share_of_its_oxygens_on_Hf": 0.74}}, "Si_O_Si_bridges": 41, "oxygens_on_one_Si": 13, "O_O_bonds": 0}, "structure_from_the_learned_potentials": {"cell_angstrom": [10.5, 10.5, 29.0], "elements": "Si Si O O Si O O Si O Si Si Si O O O O Si Si O O O O Si O O O O O Si O Si O O O O O Si O Si O Si O O O O O O O O O Si O Si Si Si Si O Si O O O O O Si Si O O O O O O Si O O O O O O Hf O O O O O Hf O O Hf O Hf O O Hf O O O Hf Hf O Hf Hf O O Hf O O O O Hf Hf O Hf Hf Hf O O O O Hf O O O O O O O Hf O Hf Hf O O Hf O O O O Hf Hf Hf O Hf O O O O O Ho Be Be O Ho Ho O Ho O O Be O O Be Be O Ho O O Be Ho O O O", "tags": "100111101110010111010010101001011010100111000111111010001110000100111010112212212112222221111121121222211212222121211112221111112122212121211122111111111111111111111111111", "positions_angstrom": [[6.626, 6.224, 15.607], [10.06, 7.42, 6.158], [2.42, 7.739, 7.297], [3.796, 8.173, 9.62], [10.106, 9.058, 13.484], [0.853, 3.326, 9.553], [6.303, 5.562, 9.971], [6.4, 3.985, 6.705], [5.872, 0.129, 10.75], [3.043, 1.795, 13.203], [8.577, 2.455, 11.302], [7.18, 6.887, 5.852], [9.618, 8.591, 7.21], [4.146, 2.487, 14.221], [2.889, 2.609, 8.221], [0.776, 9.338, 9.666], [1.224, 2.42, 10.908], [7.611, 4.836, 9.395], [6.654, 5.325, 5.762], [6.409, 7.851, 15.82], [2.307, 5.9, 5.501], [6.117, 7.909, 5.122], [5.004, 5.079, 10.861], [0.992, 3.598, 6.695], [4.092, 4.22, 9.851], [8.722, 7.001, 5.292], [0.684, 6.836, 10.132], [6.251, 1.048, 8.269], [8.091, 9.01, 7.575], [5.416, 4.129, 12.031], [3.432, 8.661, 8.147], [1.844, 1.008, 10.408], [8.59, 1.533, 15.554], [0.709, 1.144, 8.142], [8.061, 2.635, 12.81], [4.889, 4.062, 7.274], [9.935, 5.97, 10.543], [2.571, 5.163, 7.975], [4.986, 8.916, 5.747], [2.294, 8.24, 11.664], [1.554, 0.127, 9.078], [1.782, 1.192, 14.05], [0.806, 8.001, 5.254], [0.138, 6.085, 6.919], [6.625, 2.439, 6.124], [8.214, 3.738, 10.395], [8.139, 1.234, 10.339], [9.804, 5.422, 11.981], [10.229, 2.288, 11.613], [8.841, 5.941, 9.41], [3.815, 7.893, 11.213], [2.778, 10.134, 8.14], [0.905, 8.29, 10.882], [1.266, 2.675, 8.03], [3.678, 4.028, 8.341], [6.469, 0.862, 6.644], [4.176, 6.346, 11.411], [5.282, 10.318, 12.263], [5.146, 5.488, 15.532], [7.447, 4.266, 7.904], [7.717, 10.283, 6.588], [4.834, 8.659, 7.353], [3.55, 8.438, 5.06], [6.969, 0.365, 9.608], [1.484, 5.181, 6.75], [7.299, 7.582, 7.338], [2.247, 2.834, 12.113], [7.749, 9.518, 9.078], [1.096, 9.086, 14.048], [5.354, 0.035, 5.719], [4.824, 8.754, 12.099], [2.321, 7.546, 5.682], [10.438, 6.344, 18.677], [7.411, 2.763, 18.243], [3.543, 4.373, 23.889], [5.988, 7.867, 23.937], [9.961, 1.071, 19.502], [6.308, 6.115, 22.125], [7.424, 0.867, 22.404], [3.899, 3.666, 16.886], [3.587, 6.112, 21.928], [9.83, 3.985, 15.071], [0.235, 9.134, 19.272], [8.841, 9.615, 21.928], [7.425, 4.366, 22.41], [8.795, 7.867, 23.885], [3.542, 0.868, 23.88], [2.176, 7.864, 22.406], [5.983, 0.862, 23.929], [4.619, 1.638, 16.139], [5.049, 7.779, 20.578], [3.366, 7.525, 16.048], [1.431, 7.854, 18.329], [8.637, 9.596, 17.552], [8.789, 0.869, 23.881], [6.041, 0.204, 16.695], [1.958, 9.919, 15.65], [10.089, 6.115, 23.514], [2.379, 4.509, 20.323], [2.176, 4.366, 22.411], [4.841, 9.613, 23.508], [6.306, 2.617, 22.122], [1.061, 9.616, 22.126], [8.386, 3.198, 16.549], [2.064, 2.737, 18.632], [5.987, 4.362, 23.94], [1.413, 5.641, 14.811], [8.835, 2.62, 21.928], [4.838, 6.114, 23.516], [2.173, 0.867, 22.409], [3.586, 2.623, 21.93], [8.846, 6.0, 19.912], [7.428, 7.865, 22.41], [3.658, 2.603, 19.849], [1.057, 6.114, 22.119], [2.631, 0.899, 20.36], [7.517, 5.397, 16.776], [7.564, 4.539, 20.178], [0.954, 4.505, 18.792], [8.793, 4.373, 23.886], [3.589, 9.613, 21.924], [1.056, 2.616, 22.119], [4.85, 1.626, 18.466], [7.759, 7.826, 20.0], [2.746, 9.38, 17.746], [2.558, 6.002, 18.15], [3.084, 5.593, 16.084], [5.595, 9.349, 18.664], [10.088, 9.614, 23.515], [4.766, 8.78, 16.813], [0.738, 7.863, 23.936], [0.732, 0.867, 23.938], [4.838, 2.615, 23.515], [10.092, 4.325, 20.263], [0.736, 4.363, 23.936], [7.405, 5.678, 14.257], [3.545, 7.866, 23.878], [3.945, 6.141, 19.849], [10.087, 2.616, 23.513], [8.808, 9.835, 19.541], [4.83, 4.31, 19.762], [8.769, 2.674, 19.733], [6.312, 9.614, 22.117], [8.835, 6.117, 21.928], [0.578, 8.338, 16.612], [6.285, 0.009, 13.492], [5.309, 6.717, 18.358], [9.622, 6.031, 14.051], [10.056, 9.488, 16.942], [6.006, 7.942, 19.349], [9.094, 8.117, 14.352], [5.824, 4.313, 17.842], [1.389, 0.615, 18.584], [6.325, 2.957, 15.919], [7.617, 9.995, 15.166], [0.344, 0.274, 16.517], [2.648, 1.427, 16.598], [0.724, 4.477, 15.506], [2.6, 7.886, 20.213], [4.009, 10.132, 15.466], [2.488, 2.914, 17.082], [3.903, 8.787, 20.606], [10.191, 8.401, 11.949], [6.258, 3.636, 13.818], [1.51, 4.113, 16.704], [7.563, 0.842, 20.237], [5.802, 0.362, 18.287], [10.098, 1.856, 14.033], [9.83, 3.388, 17.974], [3.915, 0.708, 12.373], [9.321, 10.455, 13.484]]}, "structure_after_r2SCAN": {"cell_angstrom": [10.5, 10.5, 29.0], "elements": "Si Si O O Si O O Si O Si Si Si O O O O Si Si O O O O Si O O O O O Si O Si O O O O O Si O Si O Si O O O O O O O O O Si O Si Si Si Si O Si O O O O O Si Si O O O O O O Si O O O O O O Hf O O O O O Hf O O Hf O Hf O O Hf O O O Hf Hf O Hf Hf O O Hf O O O O Hf Hf O Hf Hf Hf O O O O Hf O O O O O O O Hf O Hf Hf O O Hf O O O O Hf Hf Hf O Hf O O O O O Ho Be Be O Ho Ho O Ho O O Be O O Be Be O Ho O O Be Ho O O O", "tags": "100111101110010111010010101001011010100111000111111010001110000100111010112212212112222221111121121222211212222121211112221111112122212121211122111111111111111111111111111", "positions_angstrom": [[6.408, 5.544, 15.545], [10.06, 7.42, 6.158], [2.42, 7.739, 7.297], [3.789, 8.134, 9.603], [9.672, 8.633, 13.076], [0.819, 3.303, 9.521], [6.215, 5.522, 9.97], [6.4, 3.985, 6.705], [5.905, 0.106, 10.744], [2.768, 1.536, 13.019], [8.501, 2.392, 11.163], [7.18, 6.887, 5.852], [9.618, 8.591, 7.21], [3.798, 2.134, 14.133], [2.889, 2.609, 8.221], [0.765, 9.206, 9.508], [1.112, 2.385, 10.859], [7.586, 4.884, 9.415], [6.654, 5.325, 5.762], [6.133, 7.168, 15.612], [2.307, 5.9, 5.501], [6.117, 7.909, 5.122], [4.955, 5.022, 10.899], [0.992, 3.598, 6.695], [4.052, 4.169, 9.87], [8.722, 7.001, 5.292], [0.717, 6.579, 10.086], [6.251, 1.048, 8.269], [8.091, 9.01, 7.575], [5.362, 4.111, 12.105], [3.432, 8.661, 8.147], [1.666, 0.92, 10.416], [8.335, 0.99, 15.233], [0.709, 1.144, 8.142], [7.899, 2.284, 12.623], [4.889, 4.062, 7.274], [9.82, 6.166, 10.781], [2.571, 5.163, 7.975], [4.986, 8.916, 5.747], [2.21, 8.188, 11.568], [1.511, 0.083, 9.046], [1.501, 0.755, 13.671], [0.806, 8.001, 5.254], [0.138, 6.085, 6.919], [6.625, 2.439, 6.124], [8.113, 3.714, 10.373], [8.191, 1.202, 10.126], [9.758, 5.314, 12.079], [10.122, 2.238, 11.54], [8.72, 6.057, 9.627], [3.76, 7.831, 11.191], [2.778, 10.134, 8.14], [0.925, 8.086, 10.634], [1.266, 2.675, 8.03], [3.678, 4.028, 8.341], [6.469, 0.862, 6.644], [4.108, 6.297, 11.425], [5.135, 10.297, 12.159], [4.952, 4.784, 15.429], [7.447, 4.266, 7.904], [7.717, 10.283, 6.588], [4.834, 8.659, 7.353], [3.55, 8.438, 5.06], [6.965, 0.324, 9.57], [1.484, 5.181, 6.75], [7.299, 7.582, 7.338], [2.115, 2.757, 12.071], [7.704, 9.455, 9.072], [0.657, 8.603, 13.647], [5.354, 0.035, 5.719], [4.761, 8.714, 12.075], [2.321, 7.546, 5.682], [10.037, 5.609, 18.244], [7.126, 2.052, 17.882], [3.066, 3.643, 23.466], [5.511, 7.138, 23.513], [9.556, 0.273, 19.223], [5.831, 5.386, 21.701], [6.948, 0.138, 21.981], [3.608, 2.912, 16.789], [3.11, 5.382, 21.505], [9.605, 3.41, 14.81], [-0.212, 8.382, 18.764], [8.364, 8.885, 21.504], [6.948, 3.637, 21.987], [8.318, 7.138, 23.462], [3.064, 0.138, 23.456], [1.699, 7.135, 21.983], [5.506, 0.133, 23.506], [4.361, 1.008, 15.916], [4.591, 7.087, 20.222], [3.127, 6.802, 15.747], [1.026, 7.117, 17.869], [8.266, 8.924, 17.071], [8.312, 0.14, 23.458], [5.769, -0.426, 16.437], [1.66, 9.321, 15.278], [9.612, 5.385, 23.09], [1.934, 3.792, 19.912], [1.699, 3.637, 21.987], [4.364, 8.883, 23.085], [5.83, 1.888, 21.699], [0.584, 8.886, 21.703], [8.098, 2.658, 16.225], [1.618, 1.976, 18.272], [5.51, 3.633, 23.517], [1.212, 5.025, 14.553], [8.358, 1.891, 21.505], [4.361, 5.384, 23.093], [1.696, 0.138, 21.986], [3.109, 1.894, 21.506], [8.38, 5.259, 19.433], [6.951, 7.135, 21.987], [3.242, 1.88, 19.442], [0.58, 5.385, 21.696], [2.213, 0.153, 19.944], [7.267, 4.819, 16.829], [7.11, 3.798, 19.762], [0.571, 3.794, 18.396], [8.316, 3.643, 23.463], [3.112, 8.883, 21.5], [0.579, 1.886, 21.696], [4.52, 0.883, 18.178], [7.32, 7.112, 19.6], [2.272, 8.694, 17.294], [2.184, 5.299, 17.772], [2.876, 4.863, 15.803], [5.233, 8.605, 18.299], [9.611, 8.885, 23.092], [4.475, 8.12, 16.433], [0.261, 7.133, 23.513], [0.255, 0.138, 23.514], [4.361, 1.886, 23.092], [9.645, 3.634, 19.84], [0.259, 3.634, 23.513], [7.324, 4.939, 14.321], [3.068, 7.136, 23.455], [3.533, 5.417, 19.481], [9.61, 1.886, 23.09], [8.362, 9.074, 19.122], [4.402, 3.58, 19.521], [8.435, 1.927, 19.346], [5.835, 8.884, 21.693], [8.358, 5.388, 21.504], [0.141, 7.537, 16.113], [5.95, 0.189, 13.486], [4.982, 5.913, 18.104], [9.484, 5.65, 14.123], [9.713, 8.736, 16.53], [5.59, 7.198, 19.017], [8.635, 7.691, 13.875], [5.553, 3.6, 17.708], [0.955, -0.118, 18.209], [6.043, 2.359, 15.698], [7.348, 9.559, 14.978], [-0.007, -0.455, 16.143], [2.338, 0.716, 16.244], [0.543, 3.795, 15.126], [2.146, 7.174, 19.772], [3.734, 9.478, 15.105], [2.159, 2.178, 16.779], [3.431, 8.068, 20.198], [9.926, 8.013, 11.442], [6.005, 2.928, 13.604], [1.267, 3.38, 16.338], [7.057, 0.046, 19.711], [5.537, -0.342, 18.084], [9.819, 1.367, 13.719], [9.546, 2.574, 17.609], [3.741, 0.631, 12.071], [8.948, 10.044, 12.997]]}, "notes_on_the_results": {"known_limit": "Where our DFT code holds a lanthanide's 4f shell in the core, it uses pslibrary's PAW files with an added f projector. That projector was set by agreement with VASP, so a repeat in VASP isn't wholly independent. "}, "run_times": ["melt and quench of 2 cells with the learned potential PET-MAD, 64 runs (171 atoms): 2,297 to 5,352 s each on 4 vCPUs (AMD EPYC, Intel Xeon).", "r²SCAN relaxation in our DFT code, 128 runs (171 atoms): 134 to 730 s each on 16 vCPUs (AMD EPYC, Intel Xeon).", "HSE06 single point in our DFT code, 4 runs (171 atoms): 404 to 484 s each on 16 vCPUs (AMD EPYC)."]}